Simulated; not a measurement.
{"step": "Ti(CH3)2(Cp)* → Ti(CH3)2* + (Cp)*", "abbreviations": {"Cp": "cyclopentadienyl, C5H5"}, "face": "TiN(100)", "about": "Part of a network of reactions for the thermal atomic layer deposition of TiN on itself. The slab was cut from the crystal at rev-vdW-DF2's lattice (a = 4.230 Å), and is 6.4 Å thick, with its lowest 50% of atoms held and N and Ti outermost. In rev-vdW-DF2 it had the lowest surface energy of 6 endings with the film's own formula, of 6 low-index faces that aren't polar, each in its smallest cell. In rev-vdW-DF2's tests of this slab with Cl, CO and an adatom, a finer k-mesh than the energies' moved an energy of adsorption by up to 0.03 eV (1.4%), a wider cell (where the site was the same) by 0.010 eV (0.5%), and more held layers by 0.12 eV (6.2%), where the percentages are of those energies' mean size. Its low work function can bring the program's warning of density in the vacuum, but 7.5 Å more vacuum moved the energies of NH₃, NH₂ and Br by under 0.001 eV (0.1% of their binding). Vibrations are taken on a rigid slab, so by the reduced mass the stretch of a bond to one of its N, other than H's, can be a quarter or more too low.", "method": "Plane-wave PAW DFT in our DFT code. rev-vdW-DF2 made the structures and vibrations, from starts that learned potentials proposed, and r²SCAN+rVV10, optB88-vdW and RPBE are single points on those structures. optB88-vdW is close kin to rev-vdW-DF2, so their agreement shows little, and RPBE has no dispersion, so it binds large fragments too weakly. A star marks what is adsorbed. Each fragment is alone in its cell on a clean face, where a film that grows is crowded and rough. Energies are electronic, with no zero-point energy unless they say so. The slab is Ti48N48, with its lowest 48 atoms held, in a cell of 1.07 nm² by 25 Å, with a dipole correction. Its k-mesh is 2×2 shifted for structures and 3×3 for energies, which are extrapolated from a Gaussian smearing of 0.2 eV. Each energy had a search for lower electronic states. rev-vdW-DF2's also tested for a magnet, and the other methods have spin only where it found one. Wavenumbers are with the slab held still, so by the reduced mass the stretch of a bond to one of its atoms is too low, by up to about half where that atom is much the lighter. Reactants and products are each at their lowest found, and apart, from runs that aren't among those timed here. Atoms count as bonded within 1.22 times the sum of their covalent radii plus 0.1 Å, and hollows of different stacking aren't told apart.", "search": "The learned potential PET-MAD began 32 scans, and refined the lowest, which it also tried at 24 other places. Another learned potential climbed from 32 copies of the lowest tops. DFT tried 1 of the lowest paths, and a lower one may exist. Moves between sites and conformers are taken to be faster than the step. One calculator jumped between all these structures, which is the likely cause of any warning on its trajectory's energy.", "known_errors": ["Against 15 barriers of small molecules on Ru, Rh, Ir and NiAl, derived from measurements (three are those of functionals that match molecular beams, one of them RPBE), the mean absolute error was 0.41 eV (46% of the mean size) in rev-vdW-DF2, 0.50 (55%) in r²SCAN+rVV10, 0.35 (39%) in optB88-vdW and 0.16 (18%) in RPBE. On average rev-vdW-DF2 put the 7 from the gas 0.56 eV (77%) too low, the 5 splittings on the surface 0.29 eV (31%) too low and the 3 recombinations 0.28 eV (22%) too high. In rev-vdW-DF2, 29 differences between them of over 0.2 eV (0.87 on average) were 58% off, and 86% had the right sign. So rev-vdW-DF2 missed our pass mark (0.2 eV and 25%, with differences under 50% off and 85% right in sign). RPBE met it. Trends between faces are barely tested. No measured case had a halogen, a precursor or a large ligand, or was on Mo or a silicide.", "In all 26 whole reactions that were checked against tabulated enthalpies (of metal halides, carbonyls and RuO₄), all four methods put the way from the gaseous precursor to the film too far uphill, by a mean 1.6 to 1.9 eV a molecule (47% to 57% of the mean size). Their spread doesn't show this error, and how it's shared among the steps is unknown.", "A random 162 steps were searched again on PET-MAD alone, about three times as hard and from another seed. In rev-vdW-DF2 its top was over 0.1 eV lower (about 14% of a typical barrier) in 24, and that much higher in 11. Only 10 of the lower ones were converged saddles that lead to the products, and those were at most 0.5 eV lower.", "As a test of the program alone, VASP made r²SCAN+rVV10 single points on the same structures for 1099 steps of smaller fragments without spin. Its barriers differed from our DFT code's by a mean 0.004 eV (0.6% of their mean size), and by at most 0.03."], "outcome": "The top is a saddle that was converged on DFT's forces, with a negative curvature along its mode. DFT relaxations from its two sides gave the structures before and after it. Those could stop at 0.05 eV/Å, so either may be a shelf and no true minimum.", "top_above_the_reactants_eV": {"rev-vdW-DF2": 1.69, "r²SCAN+rVV10": 1.75, "optB88-vdW": 1.61, "RPBE": 1.82, "range": "0.21 eV, 12% of their mean size (0.14 eV without RPBE)"}, "reaction_energy_eV": {"rev-vdW-DF2": 1.19, "r²SCAN+rVV10": 1.16, "optB88-vdW": 1.12, "RPBE": 1.31, "range": "0.19 eV, 16% of their mean size (0.07 eV without RPBE)", "signs": "agree"}, "rates": {"about": "By transition-state theory, at kT/h over the highest in free energy of the top and the two sides, with no tunnelling, diffusion or count of equivalent paths. Where two fragments meet, a constant is per site, and is to be multiplied by both coverages. The adsorbate's atoms vibrate harmonically on a rigid slab, with imaginary modes and those under 50 cm⁻¹ raised to that, which understates the entropy of what is loosely bound.", "°C": [200, 300, 400], "forward": {"rev-vdW-DF2_zero_point_change_to_the_top_eV": -0.12, "rev-vdW-DF2_prefactor_over_the_top_at_300_°C_per_s": "4.9e+13", "log10_rate_constant_per_s": {"rev-vdW-DF2": [-3.1, -0.1, 2.1], "r²SCAN+rVV10": [-3.8, -0.6, 1.6], "optB88-vdW": [-2.2, 0.6, 2.7], "RPBE": [-4.5, -1.3, 1.1], "range": [2.3, 1.9, 1.6], "range_without_RPBE": [1.6, 1.2, 1.1]}}, "backward": {"rev-vdW-DF2_zero_point_change_to_the_top_eV": 0.0, "rev-vdW-DF2_prefactor_over_the_top_at_300_°C_per_s": "6.5e+12", "log10_rate_constant_per_s": {"rev-vdW-DF2": [7.5, 8.5, 9.2], "r²SCAN+rVV10": [6.5, 7.6, 8.4], "optB88-vdW": [7.7, 8.6, 9.2], "RPBE": [7.4, 8.4, 9.1], "range": [1.2, 1.0, 0.8], "range_without_RPBE": [1.2, 1.0, 0.8]}}}, "in_rev-vdW-DF2": {"apart": {"Ti(CH3)2(Cp)*": "Ti to 1 N and 4 Ti; C to 1 Ti (×2); H to 1 Ti (×2)", "Ti(CH3)2*": "Ti to 1 N and 4 Ti; C to 1 Ti (×2)", "(Cp)*": "C to 1 Ti"}, "along_the_path": {"before": {"eV_against_the_top_on_the_structures_mesh": -0.78, "parting_Ti1–C12_Å": 2.21, "bonded": "Ti to 1 N and 4 Ti; C to 1 Ti (×2)"}, "top": {"eV_against_the_top_on_the_structures_mesh": 0.0, "parting_Ti1–C12_Å": 3.06, "bonded": "Ti to 2 N and 2 Ti; C to 1 Ti (×2)"}, "after": {"eV_against_the_top_on_the_structures_mesh": -0.03, "parting_Ti1–C12_Å": 3.63, "bonded": "Ti to 2 N and 2 Ti; C to 1 Ti (×4)"}}, "at_the_top": {"bonds_to_the_slab_Å": {"Ti1–N(s)": [1.96, 2.26], "Ti1–Ti(s)": [2.48, 2.48], "C2–Ti(s)": [2.61], "C6–Ti(s)": [2.61]}, "own_bonds_Å": {"Ti1–C2": 2.16, "Ti1–C6": 2.16, "C10–C12": 1.42, "C12–C14": 1.42, "C14–C16": 1.42, "C10–C18": 1.42, "C16–C18": 1.42}, "bader_charge_e": -0.24, "bader_charges_e": {"Ti1": 1.54, "C2": -0.52, "C6": -0.52, "C10": -0.13, "C12": -0.12, "C14": -0.12, "C16": -0.12, "C18": -0.13}, "work_function_eV": {"clean": 3.17, "with_it": 3.58}, "d_band_centre_of_the_bonded_atoms_when_clean_eV": 0.79, "largest_move_of_a_slab_atom_Å": 0.23, "wavenumbers_cm-1": "21 48 77 95 119 126 156 158 181 184 193 199 204 213 288 362 442 498 522 532 535 590 605 684 695 736 782 793 828 859 966 989 1018 1028 1112 1131 1138 1215 1338 1338 1360 1363 1380 1387 1396 1408 2815 2825 2922 2925 2991 2992 3019 3052 3068 3107 3112", "structure_Å": "Ti1 0.00 0.00 1.66; C2 -1.36 -1.46 2.50; H3 -2.27 -1.99 2.20; H4 -0.71 -2.20 3.01; H5 -1.70 -0.73 3.28; C6 0.83 1.81 2.50; H7 0.99 2.85 2.19; H8 0.02 1.87 3.27; H9 1.75 1.48 3.02; C10 2.39 -3.00 2.63; H11 1.54 -3.67 2.78; C12 2.37 -1.59 2.76; H13 1.52 -1.01 3.15; C14 3.70 -1.10 2.66; H15 4.02 -0.08 2.82; C16 4.55 -2.23 2.51; H17 5.64 -2.21 2.56; C18 3.75 -3.40 2.49; H19 4.11 -4.43 2.54; Ti(s) -1.24 -1.23 -0.09; Ti(s) 0.66 1.62 -0.09; N(s) -1.40 0.93 0.16; N(s) 0.93 -0.62 0.05"}}, "doubts": ["Some of these results are doubtful; see the notes after them."], "notes_on_the_results": {"doubts": ["On a rigid slab the saddle has no imaginary mode, so its lowest one is left out of the rates."]}, "run_times": ["a search for a fragment's poses with the learned potential PET-MAD (115 atoms): 1,605 s on 16 vCPUs (Intel Xeon).", "a search for a step's saddles with the learned potential PET-MAD (115 atoms): 5,124 s on 16 vCPUs (Intel Xeon).", "rev-vdW-DF2 search for a saddle and its ends in our DFT code, with the learned potential PET-MAD choosing the steps, 2 runs (115 atoms): 1,240 to 1,964 s each on 16 vCPUs (Intel Xeon).", "rev-vdW-DF2 relaxation of a slab in our DFT code (96 atoms): 72 s on 16 vCPUs (Intel Xeon).", "rev-vdW-DF2 single point on a slab in our DFT code, with a search for lower electronic states, 3 runs (96 to 115 atoms): 53 to 419 s each on 16 vCPUs (AMD EPYC, Intel Xeon).", "r²SCAN+rVV10 single point on a slab in our DFT code, with a search for lower electronic states, 2 runs (96 to 115 atoms): 141 to 561 s each on 16 vCPUs (AMD EPYC, Intel Xeon).", "optB88-vdW single point on a slab in our DFT code, with a search for lower electronic states, 2 runs (96 to 115 atoms): 53 to 159 s each on 16 vCPUs (AMD EPYC, Intel Xeon).", "RPBE single point on a slab in our DFT code, with a search for lower electronic states, 2 runs (96 to 115 atoms): 110 to 125 s each on 16 vCPUs (Intel Xeon).", "searches for saddles and their ends with a learned potential, and not DFT (115 atoms): 39 s on one shared H100.", "rev-vdW-DF2 force constants of an adsorbate by finite differences in our DFT code, 4 runs (115 atoms): 594 to 1,275 s each on 16 vCPUs (AMD EPYC, Intel Xeon)."]}